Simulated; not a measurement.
{"formula": "Mn2Ru(CN)6", "space_group": "P-31m", "property": "lattice thermal conductivity", "of": {"temperature_K": 300}, "method": {"name": "the phonons' Boltzmann equation with three-phonon, four-phonon and isotope scattering but none by spins, and wave-like tunnelling between branches, on forces from r²SCAN", "program": "The DFT code, and phono3py 4.13, with our own scripts for the force constants, the four-phonon rates and the isotopes' scattering", "known_error": "In our test of r²SCAN near 300 K on 44 crystals that are bonded in three dimensions, it lay typically 13% above single crystals' measured values and 50% above polycrystals', and one in ten was off by a factor of 2. None of those was a metal or a magnet, or held hydrogen. Our first tests had four-phonon rates from the quartic constants alone. With this record's method, on r²SCAN's or r²SCAN+rVV10's forces from the DFT code, 68 crystals' conductivities near 300 K lay a median of 12% above their measured values, and missed them by a factor of 1.3 on average. Most of those have no molecular ion."}, "notes": ["The crystal is taken as perfectly ordered, and any mixing of its elements on one kind of site, as in a solid solution, would usually lower the conductivity, and greatly if their masses differ widely.", "The conductivity is a mean over directions, for the perfect lattice as it is at 0 K, whether or not that survives to this temperature.", "The force constants were fitted to the forces in 44 randomly displaced supercells, with Born charges found by perturbation theory with PBEsol+U, on the crystal as relaxed in that, with a U of 3.9 eV on Mn.", "The forces are those of the antiferromagnetic state that was calculated, at 0 K. Heat that the spins carry is left out, and so is their scattering of phonons. That scattering would lower the lattice's part, above all where the spins are disordered. In our test at 300 K, MnF₂, MnO and MnTe, and NiO and Fe₂O₃ with a U, came out at 0.7 to 1.4 times their measured conductivities, but Cr₂O₃ at 3.4 times.", "The strongest bonds set the cubic forces' share, which says little of a loosely held atom.", "The carriers' medians are weighted by the heat that each mode carries, and that of the free path needn't be the product of the other two. These medians follow whichever modes still carry the heat, so more scattering can raise them.", "Branches are counted from the lowest at each wavevector.", "The phonons' mesh has 567 wavevectors, and a listed mode's share of the heat is that of all its equivalent wavevectors together. The modes nearest Γ also stand for the longer waves that the mesh misses, so their shares, and those of the lowest frequencies, depend on the mesh.", "Tunnelling between branches is in the conductivity, and is left out of the shares of the heat and of the medians.", "The heat capacity and the diffusivity too are the vibrations' alone.", "Wavevectors q are in the reciprocal axes of the conventional cell.", "The remaining notes are on the crystal's structure and ground state.", "r²SCAN can choose the wrong magnetic order, or give one to a crystal that really has none."], "caution": "The crystal's structure or ground state is in some doubt; see the notes after the results.", "values": {"conductivity_W_per_m_K": 3.9, "conductivity_by_axis_W_per_m_K": {"a": 3.6, "b": 3.6, "c": 4.4}, "isotopically_pure_conductivity_W_per_m_K": 3.9, "conductivity_in_100_nm_grains_W_per_m_K": 2.8, "conductivity_by_axis_within_one_100_nm_grain_W_per_m_K": {"a": 2.5, "b": 2.5, "c": 3.3}, "frequency_below_which_heat_is_carried_in_100_nm_grains_cm-1": {"50%": 66, "90%": 152}, "percent_of_heat_by_the_lowest_three_branches_in_100_nm_grains": 76, "lattice_thermal_diffusivity_mm2_per_s": 1.9, "isochoric_heat_capacity_MJ_per_m3_K": 2.05, "heat_carriers": {"median_free_path_nm": 29, "median_speed_km_per_s": 2.8, "median_lifetime_ps": 8.9, "percent_of_heat_capacity_that_carries_half_the_heat": 0.87}, "frequency_below_which_heat_is_carried_cm-1": {"50%": 52, "90%": 129}, "percent_of_heat_by_frequency_cm-1": {"0 to 20": 7, "20 to 40": 27, "40 to 60": 21, "60 to 80": 21, "80 to 100": 9, "100 to 120": 4, "120 to 140": 3, "140 to 160": 2, "160 to 180": 1, "over 180": 5}, "percent_of_heat_by_branch": {"1": 38, "2": 27, "3": 18, "4": 3, "5": 3, "6": 2, "7 to 45": 10}, "modes_that_carry_the_most_heat": [{"branch": 1, "at": "q = (1/9, 0, 0)", "equivalent_wavevectors": 6, "frequency_cm-1": 18, "speed_km_per_s": 2.6, "lifetime_ps": 110, "percent_of_heat": 7.1}, {"branch": 2, "at": "q = (1/9, 0, 1/7)", "equivalent_wavevectors": 12, "frequency_cm-1": 35, "speed_km_per_s": 4.1, "lifetime_ps": 18, "percent_of_heat": 5.5}, {"branch": 3, "at": "q = (1/9, 0, 0)", "equivalent_wavevectors": 6, "frequency_cm-1": 39, "speed_km_per_s": 5.3, "lifetime_ps": 17, "percent_of_heat": 4.8}, {"branch": 1, "at": "q = (1/9, 0, 1/7)", "equivalent_wavevectors": 12, "frequency_cm-1": 25, "speed_km_per_s": 2.5, "lifetime_ps": 39, "percent_of_heat": 4.4}, {"branch": 2, "at": "q = (1/9, 0, 0)", "equivalent_wavevectors": 6, "frequency_cm-1": 30, "speed_km_per_s": 4.2, "lifetime_ps": 22, "percent_of_heat": 4.0}, {"branch": 1, "at": "q = (1/9, 1/9, 0)", "equivalent_wavevectors": 6, "frequency_cm-1": 35, "speed_km_per_s": 3.0, "lifetime_ps": 44, "percent_of_heat": 3.2}, {"branch": 3, "at": "q = (1/9, 0, 1/7)", "equivalent_wavevectors": 12, "frequency_cm-1": 65, "speed_km_per_s": 5.7, "lifetime_ps": 5.0, "percent_of_heat": 3.0}, {"branch": 3, "at": "q = (0, 0, 1/7)", "equivalent_wavevectors": 2, "frequency_cm-1": 46, "speed_km_per_s": 6.3, "lifetime_ps": 17, "percent_of_heat": 2.5}], "heat_capacity_weighted_anharmonic_linewidth_percent_of_frequency": 3.2, "cubic_forces_at_classical_thermal_displacements_percent_of_harmonic": 16, "four_phonon_percent_of_heat_carrying_phonons_scattering": 10, "tunnelling_percent_of_conductivity": 8}, "structure": {"cell": {"a": 6.022, "c": 6.742}, "sites": [["Mn", "2c", "1/3", "2/3", 0], ["Ru", "1b", 0, 0, 0.5], ["C", "6k", 0.2577, 0, 0.3133], ["N", "6k", 0.3885, 0, 0.1842]], "relaxed_in": "r²SCAN", "starting_structure": "a calculated one from the Open Quantum Materials Database"}, "ground_state": {"method": "r²SCAN", "program": "dft", "energy_above_hull_meV_per_atom": 149, "magnetic_order": "antiferromagnetic"}, "notes_on_the_results": {"notes": ["The isotopes' scattering is by Tamura's formula, with each atom's density of modes from our own sum over 22,222 wavevectors, in place of phono3py's widths.", "The four-phonon rates are our own sum of the golden rule. Beside the quartic constants, their amplitude has the cubic ones in second order, which cancel much of the quartic term where stiff bonds swing.", "Resonances, which the three-phonon rates already count, are subtracted from the four-phonon ones, and a rate that then falls below zero is set to zero.", "The conductivity would be 11% higher without four-phonon scattering, and unchanged in the relaxation-time approximation.", "Our own correction for the longest sound waves, which phono3py's mesh samples poorly, gives 14% of the conductivity.", "The grains' walls are taken to scatter every phonon. The conductivity in grains includes 0.30 W/(m K) of tunnelling, which was calculated again with the walls' scattering added to the modes' widths. The values by axis within one grain include tunnelling.", "Tunnelling isn't calculated again for the mean values without four-phonon scattering and with one isotope of each element, but is held at 0.30 W/(m K).", "By the fitted force constants, the lowest optical mode at Γ is 121 cm⁻¹, with 64% of its kinetic energy on N and 29% on C; and the lowest mode of the waves that double the cell, at L, is 63 cm⁻¹, with 36% of its kinetic energy on Ru, 31% on Mn, 16% on C and 16% on N. A mode can be low because its atoms are heavy, so these shares needn't show which atom is held most loosely.", "A separate calculation of its harmonic spectrum, by frozen waves, found no imaginary mode at its own wavevectors.", "The remaining notes are on the crystal's structure and ground state.", "Without a U, the gap in r²SCAN of a compound with moments on an open d shell can be several times too narrow."]}, "run_times": {"this_property": ["Drawing of randomly displaced supercells: 2 s on 4 vCPUs (AMD EPYC).", "r²SCAN single point, 8 runs (spin-polarised): from 12 s (120 atoms, 2 k-points) to 60 s (150 atoms, 6 k-points) on 16 vCPUs, summing to 4.0 min.", "r²SCAN single point, 30 runs (spin-polarised): from 22 s (90 atoms, 2 k-points) to 3.0 min (150 atoms, 2 k-points) on 4 vCPUs, summing to 41 min.", "r²SCAN single point, 10 runs (spin-polarised): from 3 s (120 atoms, 2 k-points) to 4 s (150 atoms, 6 k-points) on one H100 GPU, summing to 34 s.", "PBEsol+U single point, 2 runs (30 atoms, spin-polarised): 20 s (32 k-points) and 52 s (108 k-points) on 4 vCPUs (Intel Xeon Platinum 8488C).", "PBEsol+U relaxation (30 atoms, 32 k-points, spin-polarised, 6 steps): 33 s on 4 vCPUs (Intel Xeon Platinum 8488C).", "PBEsol+U single point with band energies (30 atoms, 108 k-points, bands at 38 k-points, spin-polarised): 4 s on one H100 GPU.", "PBEsol+U single point with band energies (30 atoms, 108 k-points, bands at 22 k-points, spin-polarised): 1.9 min on 4 vCPUs (AMD EPYC 7R13).", "PBEsol+U DFPT permittivity and Born charges with their ground state (30 atoms, 32 k-points, spin-polarised): 13 min on 4 vCPUs (Intel Xeon 6975P-C).", "phono3py and our own script, phonon Boltzmann transport with three-phonon scattering and randomly sampled four-phonon processes, after a fit of force constants to given forces (15 atoms, 567 three-phonon q-points): 16 min on 16 vCPUs (AMD EPYC).", "Together these used 9.3 vCPU-hours and 38 s of an H100."]}}